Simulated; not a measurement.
{"formula": "Tl3PS4", "space_group": "Pnma", "property": "relaxed structure and formation energy", "method": {"name": "r²SCAN+rVV10", "program": "our DFT code", "known_error": "On compounds with a large volume per atom in our tests, it missed measured formation enthalpies by 0.06 eV per atom and volumes by 1.7% on average. Its competing phases and elements may have used any of our builds. Put on one zero, their energies agreed within 0.13 meV per atom in nine of ten, but about one magnetic run in fifty ended in another state."}, "notes": ["A learned potential took the relaxation's first steps, and DFT finished it. No distortion of lower symmetry was looked for, except any that an order of spins or orbitals brings, so the crystal may be unstable against one.", "The values with spin–orbit coupling rest on a further run, with no atom moved. All the others leave it out. In our tests on six compounds, our DFT code and VASP differed by 0.01 eV per atom on average in the coupling's effect on the formation energy.", "The hull is built from a list of measured and predicted phases of these elements, in the same method. Most of those were relaxed by a learned potential and then loosely by DFT, which in a few left the potential's cell as it was.", "Without spin–orbit coupling, which lowers free atoms of Tl, Pb, Bi and Po, the cohesive energy is too high.", "A label such as Tl1 counts that element's sites, in the structure's order.", "The formation energy is relative to hcp Tl, black P (measured enthalpies usually start from red P or else from white P, which lies higher) and orthorhombic S₈.", "The gap in r²SCAN+rVV10 is typically 20 to 30% too narrow, by our tests.", "With spin–orbit coupling a gap in r²SCAN+rVV10 is usually too narrow, so it needn't be nearer the real one than the gap without."], "caution": "Some of these results are doubtful; see the notes after them.", "structure": {"cell": {"a": 8.758, "b": 10.754, "c": 8.992}, "sites": [["Tl", "4c", 0.1172, 0.25, 0.1114], ["Tl", "8d", 0.0571, 0.5474, 0.3029], ["P", "4c", 0.2222, 0.25, 0.5284], ["S", "4c", 0.0068, 0.25, 0.4396], ["S", "4c", 0.2003, 0.25, 0.7576], ["S", "8d", 0.161, 0.5939, 0.9659]], "relaxed_in": "r²SCAN+rVV10", "before_relaxation": {"source": "a measured one from the Crystallography Open Database", "space_group": "Pnma", "cell": {"a": 8.733, "b": 10.849, "c": 8.959}, "sites": [["Tl", "4c", 0.1219, 0.25, 0.1115], ["Tl", "8d", 0.0551, 0.5488, 0.3029], ["P", "4c", 0.224, 0.25, 0.527], ["S", "4c", 0.011, 0.25, 0.438], ["S", "4c", 0.202, 0.25, 0.755], ["S", "8d", 0.16, 0.5964, 0.965]]}}, "values": {"formation_energy_eV_per_atom": -0.512, "energy_above_hull_meV_per_atom": 0, "cohesive_energy_eV_per_atom": 3.38, "band_gap_eV": 2.2, "gap_is_direct": true, "least_direct_gap_eV": 2.2, "density_g_per_cm3": 6.06, "volume_Å3_per_atom": 26.47, "magnetic_order": "none", "formation_energy_with_spin_orbit_eV_per_atom": -0.456, "band_gap_with_spin_orbit_eV": 2.03, "least_direct_gap_with_spin_orbit_eV": 2.03, "dimensions_of_bonding": 3, "is_polar": false, "nearest_neighbours_Å": {"P–S": 2.04, "Tl–S": 3.04}, "neighbours": {"Tl1": "5 S at 3.04 to 3.44 Å and 2 Tl at 3.67 Å [2 more S at 3.94 Å]", "Tl2": "7 S at 3.07 to 3.45 Å and 1 Tl at 3.67 Å [1 more S at 4.08 Å]", "P": "4 S (2 at 2.04, 1 at 2.05 and 1 at 2.07 Å)", "S1": "1 P at 2.05 Å and 6 Tl at 3.11 to 3.45 Å", "S2": "1 P at 2.07 Å and 5 Tl (2 at 3.07, 2 at 3.18 and 1 at 3.26 Å)", "S3": "1 P at 2.04 Å and 4 Tl at 3.04 to 3.44 Å"}, "shortest_distances_of_other_pairs_Å": {"Tl–P": 3.61}, "lowest_mixture_of_other_formulas": [{"formula": "Tl4P2S6", "space_group": "Pbca", "share_of_atoms": 0.75, "formation_energy_eV_per_atom": -0.497, "structure_is_from": "the Materials Project"}, {"formula": "TlS", "space_group": "I4/mcm", "share_of_atoms": 0.25, "formation_energy_eV_per_atom": -0.329, "structure_is_from": "the Materials Project"}], "energy_above_that_mixture_meV_per_atom": -57}, "measured": ["Measured at an unlisted temperature: a = 8.733 Å, b = 10.849 Å and c = 8.959 Å (Bulletin de la Societe Chimique de France, page 429, 1981; COD 1530880). The relaxed volume is 0.2% smaller. In the measured cell, the relaxed fractional coordinates put every atom within 0.05 Å of its measured place.", "Measured: band gap 2.2 eV (from P K emission and absorption edges, error 0.3 eV, X-ray emission and absorption).", "Measured: band gap 2.0 eV (from S K emission and absorption edges, error 0.2 eV, X-ray emission and absorption).", "Measured: density 6.04 g/cm³ (K3PS4 type, X-ray density, X-ray diffraction).", "Measured: volume 26.53 Å³/atom (diffraction)."], "notes_on_the_results": {"notes": ["Through its 5 S, Tl1 shares edges with 6 Tl and 1 P, and corners with 8 Tl (Tl–S–Tl 95 to 140°) and 3 P. Through its 7 S, Tl2 shares a face with 1 Tl, edges with 7 Tl and 3 P, and corners with 10 Tl and 1 P. Through its 4 S, P shares edges with 7 Tl, and corners with 5 Tl.", "Another structure of this formula, one built by analogy with a form of Tl₃SbS₄, in space group P-1, lies 13 meV per atom above the crystal.", "The relaxed crystal is itself among the listed phases, one from the Materials Project, and the Materials Project or the COD lists a sample in its space group.", "No moments survive from a start with parallel spins.", "The band gap is direct, at a point near k = (0, 0, 0.17). The conduction bands are as low at a point near k = (0, 0.22, 0), to within 0.01 eV. Here k is in the reciprocal axes of the conventional cell.", "Its band edges weren't searched for again with spin–orbit coupling, so its gap with that may be too wide."]}, "run_times": {"relaxation_and_ground_state": ["The learned potential PET-MAD, first guess at the structure, which DFT may not use (32 atoms): 10 s on 4 vCPUs (Intel Xeon).", "Our DFT code, r²SCAN+rVV10 single point (32 atoms, 3×3×3 k-mesh, spin-polarised): 24 s on 16 vCPUs (Intel Xeon).", "Our DFT code, r²SCAN+rVV10 single point (32 atoms, 8 k-points): 14 s on 4 vCPUs (AMD EPYC).", "Our DFT code, r²SCAN+rVV10 relaxation, 2 runs (32 atoms): 21 s (3×3×3 k-mesh, 9 steps) and 25 s (54 k-points, 2 steps) on 16 vCPUs (AMD EPYC).", "Our DFT code, r²SCAN+rVV10 single point with band energies, 2 runs (32 atoms, 3×3×3 k-mesh): 21 s (bands at 17 k-points) and 61 s (bands at 48 k-points) on 16 vCPUs (Intel Xeon).", "Our DFT code, r²SCAN+rVV10+SOC single point with band energies (32 atoms, 8 k-points, bands at 14 k-points): 49 s on 16 vCPUs (Intel Xeon).", "Together these used 55 vCPU-minutes."]}}